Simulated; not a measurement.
{"formula": "GeSeS", "space_group": "P2_1/c", "property": "point defect", "of": {"defect": "F on S's site"}, "method": {"name": "r²SCAN+rVV10 supercell at one k-point, searched from several starting structures in PBEsol, corrected for its size, and set against HSE06's band edges", "program": "VASP 6.6.1, with our DFT code for the band edges and the permittivity, and pydefect 0.10.1 for the correction", "known_error": "Twenty donors' levels were 0.15 eV from measured ones on average, but the seven deeper than 0.1 eV were 0.4 off and the worst 1.4; formation energies were 0.5 eV off for Schottky and Frenkel pairs, nearly all in halides, and a like calculation of neutral oxygen vacancies was 0.8 eV off."}, "notes": ["Charges from +1 to −3 were calculated, in a supercell of 48 atoms whose images lie 11.5 Å apart. There, at one mean-value k-point, away from Γ, VASP relaxed 17 defect structures with PBEsol, and then, with r²SCAN+rVV10, the best at each charge that the defect held. A relaxation stops, often at its first step in the second functional, once it is predicted to gain under 4 meV more in the first or 8 meV in the second, and that gain is counted. One that runs out of steps may have up to 50 meV left. The size correction (after Kumagai and Oba) uses a static permittivity of 5.7 to 8.2 by axis.", "The remaining notes are on the crystal's structure and ground state.", "The gap in r²SCAN+rVV10 is typically 20 to 30% too narrow, by our tests."], "caution": "Some of these results are doubtful; see the notes after them.", "structure": {"cell": {"a": 6.207, "b": 8.434, "c": 5.989, "beta": 99.86}, "sites": [["Ge", "4e", 0.1269, 0.1388, 0.1275], ["Se", "4e", 0.2529, 0.6076, 0.5073], ["S", "4e", 0.2533, 0.1385, 0.4985]], "relaxed_in": "r²SCAN+rVV10", "starting_structure": "a calculated one, made by putting other elements into a structure from the Materials Project or the Crystallography Open Database and relaxing it with the learned potential PET-OMat"}, "values": {"host_band_gap_eV": 2.61, "stable_charges": [1, 0, -1], "transition_levels": [{"charges": "+1/0", "above_valence_band_eV": 1.38, "below_conduction_band_eV": 1.23}, {"charges": "0/-1", "above_valence_band_eV": 1.69, "below_conduction_band_eV": 0.93}], "formation_energy_with_fermi_level_at_valence_band_top_eV": {"+1": -0.08, "0": 1.3, "-1": 2.98, "-2": 5.65, "-3": 8.42}, "formation_energy_with_fermi_level_in_mid_gap_eV": 1.22, "growth_for_these_energies": {"favours_the_defect": "most", "chemical_potentials_from_elements_at_0_K_eV": {"F": -3.31, "S": -0.57}, "in_equilibrium_with": ["the phases into which the crystal would decompose, in its place", "solid GeS₂ from the Materials Project", "solid GeSe₂ from the Materials Project", "solid Ge₃F₈ from the Materials Project", "solid GeSe from Alexandria"]}, "unpaired_electrons": {"+1": 0, "0": 1, "-1": 0}, "capture_of_a_carrier": {"charge_before": 0, "captures": "hole", "zero_phonon_line_eV": 1.38, "relaxation_energy_eV": 0.9, "mean_phonon_energy_meV": 16, "huang_rhys_factor": 57.2, "classical_barrier_to_nonradiative_capture_eV": 0.06, "emission_peak_if_radiative_eV": null, "emission_width_at_300_K_eV": null}}, "ground_state": {"method": "r²SCAN+rVV10", "program": "our DFT code", "energy_above_hull_meV_per_atom": 7, "magnetic_order": "none"}, "notes_on_the_results": {"notes": ["Aligned by the mean electrostatic potential, HSE06's valence-band top lies 0.32 eV below r²SCAN+rVV10's, and its conduction-band bottom 0.32 eV above r²SCAN+rVV10's, whose gap is 1.97 eV with the supercell's settings. Unless it is said below, a deep level stays put while those edges move, so its depth changes by that edge's shift.", "At a charge of +1, it has 2 Ge at 1.96 to 2.01 Å, where S had 2 Ge at 2.23 Å, and lies 0.8 Å off the site. At a charge of 0, with one unpaired electron and 73% of the atoms' spin on one Ge and two Se, it has 1 Ge at 1.80 Å, where S had 2 Ge at 2.23 Å (of which 1 Ge is now 2.67 Å away), and lies 0.8 Å off the site. At a charge of −1, it has 1 Ge at 1.85 Å, where S had 2 Ge at 2.23 Å (of which 1 Ge is now 2.84 Å away), and lies 1.0 Å off the site.", "At a charge of −3 it or the atoms near it can rearrange, but the best such structure that was found misses being stable by 0.21 eV where it comes nearest: it has 1 Ge at 1.88 Å, where S had 2 Ge at 2.23 Å (of which 1 Ge is now 3.10 Å away), and lies 1.3 Å off the site.", "These energies put the crystal 7 meV per atom above its competing phases of other formulas, which is within the functional's error, so it is taken as level with them, which narrows the chemical potentials' range or fixes them.", "At a charge of 0 the defect can capture a hole from the valence-band top, which frees 1.38 eV. The atoms then move, by 9.9 amu^½ Å in mass-weighted distance, and give 0.90 eV to phonons, so the emission peaks at 0.48 eV. Of that relaxation, 0.04 eV is the correction for the cell's size, mostly for the ions' polarisation beyond it. The motion and its forces are only those within the cell. By the forces that set off that motion, the phonons' mean energy is 16 meV, and so the Huang–Rhys factor is 57. That makes the band 0.28 eV wide at half its height in the cold, and 0.52 eV at 300 K. The two states' parabolas cross 0.06 eV up, which is the classical barrier to capture without light. Any error in HSE06's gap passes into these energies. Stiff modes rule the phonons' mean energy, so the Huang–Rhys factor is a lower bound. By these energies so much of what the capture frees goes to phonons that it would hardly give light, so its peak and width are only for information. In our tests in GaN, this method's emission peaks were 0.15 to 0.9 eV too low.", "F₂ is taken as no richer than at 1000 K and 1 bar, and all else is at 0 K. With the Fermi level less than 0.08 eV above the valence-band top its energy is below zero, so it would form until it had pushed the Fermi level back.", "The size correction reaches 2.2 eV, so the energy at a charge of −3 is less sure. Only the nearest neighbours are listed, so longer bonds may be left out. HSE06 often makes so wide a gap too narrow, by a few tenths of an eV or, in the widest, by over 2 eV, so levels may lie further from one edge or both than is given, and one just inside the true gap may be missed. The edges' error also passes into the formation energies of charged states, and of those with a shallow or localised carrier."]}, "run_times": {"this_property": ["Our DFT code, r²SCAN single point, 2 runs (12 atoms): 9 s (36 k-points) and 17 s (126 k-points) on 4 vCPUs (AMD EPYC).", "Our DFT code, r²SCAN single point with band energies, 2 runs (12 atoms, 36 k-points): 8 s (bands at 56 k-points) and 12 s (bands at 95 k-points) on 16 vCPUs (AMD EPYC).", "Our DFT code, r²SCAN single point with band energies, 3 runs (12 atoms): from 13 s (36 k-points, bands at 30 k-points) to 17 s (60 k-points, bands at 4 k-points) on 4 vCPUs (AMD EPYC), summing to 46 s.", "Our DFT code, HSE06 single point with band energies (12 atoms, 45 k-points, bands at 6 k-points): 2.6 min on 16 vCPUs (AMD EPYC).", "Our DFT code, r²SCAN DFPT Γ-point phonons, permittivity and Born charges with their ground state (12 atoms, 60 k-points, further k-points of its own for the field's response): 53 s on 16 vCPUs (AMD EPYC).", "pydefect, finite-size charge corrections, 20 runs: 2 to 4 s each on 4 vCPUs (AMD EPYC), summing to 51 s.", "Its runs, timed or not, include those on the perfect crystal, and any on an element, but not those behind its hull of competing phases."]}}